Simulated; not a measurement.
{"series": "CoCp(CO)2* → CoCp(CO)* + CO* (Cp is cyclopentadienyl, C5H5) on CoSi(100)", "what_changes": "the layer that covers the face", "about": "These values are gathered from the members' own records, and the series may have further members that aren't given here. A pair of members is compared in the methods that have both. The methods disagree on it if two put it in opposite orders, each by more than any stated margin, and it's otherwise too close to tell if one is within that margin. Signs are counted likewise. A percentage is null where the mean size is within the margin. Agreement between methods doesn't show that they're right.", "quantities": [{"quantity": "the top above the free molecule, in eV", "methods_and_checks": ["Plane-wave PAW DFT. rev-vdW-DF2 made the structures and vibrations, from starts that learned potentials proposed, and r²SCAN+rVV10, optB88-vdW and RPBE are single points on those structures. optB88-vdW is close kin to rev-vdW-DF2, so their agreement shows little. RPBE has no dispersion, so it binds large fragments too weakly, to the slab and to each other. A star marks what is adsorbed. Energies are electronic, with no zero-point energy unless they say so. PET-MAD ran with D3 dispersion. A covered cell keeps its whole layer, and no barrier to getting through that is counted. Against 15 barriers of small molecules on Ru, Rh, Ir and NiAl, derived from measurements (three are those of functionals that match molecular beams, one of them RPBE), the mean absolute error was 0.41 eV (46% of the mean size) in rev-vdW-DF2, 0.50 (55%) in r²SCAN+rVV10, 0.35 (39%) in optB88-vdW and 0.16 (18%) in RPBE. On average rev-vdW-DF2 put the 7 from the gas 0.56 eV (77%) too low, the 5 splittings on the surface 0.29 eV (31%) too low and the 3 recombinations 0.28 eV (22%) too high. In rev-vdW-DF2, 29 differences between them of over 0.2 eV (0.87 on average) were 58% off, and 86% had the right sign. So rev-vdW-DF2 missed our pass mark (0.2 eV and 25%, with differences under 50% off and 85% right in sign). RPBE met it. Trends between faces are barely tested. No measured case had a halogen, a precursor or a large ligand, or was on Mo or a silicide. That check is of clean faces. Among spectators only two values were checked, water's binding among O on Ru and CO's barrier to burning among O on Rh (with 0.44 of a layer, against the measured 0.5), and the mean absolute error was 0.18 eV (20% of the mean size) in rev-vdW-DF2, 0.33 (37%) in r²SCAN+rVV10, 0.18 (21%) in optB88-vdW and 0.27 (30%) in RPBE. These are too few for a pass."], "members": [{"member": "none", "rev-vdW-DF2": -1.98, "r²SCAN+rVV10": -2.18, "optB88-vdW": -1.91, "RPBE": -0.26}, {"member": "(Cp)*, 3 in the cell, or 1.9 a nm² (Cp is cyclopentadienyl, C5H5)", "note": "Its own record lists doubts.", "rev-vdW-DF2": -1.9, "r²SCAN+rVV10": -2.05, "optB88-vdW": -1.97, "RPBE": 0.15}, {"member": "N(CH3)2*, 4 in the cell, or 2.6 a nm²", "note": "On the lowest proposed path DFT found no saddle, and its start relaxed straight to the products. Its own record lists doubts.", "rev-vdW-DF2": -1.59, "r²SCAN+rVV10": -1.76, "optB88-vdW": -1.62, "RPBE": 0.79}, {"member": "CH3*, 8 in the cell, or 5.1 a nm²", "r²SCAN+rVV10": -0.85, "optB88-vdW": -0.92, "RPBE": 1.42}, {"member": "I*, 8 in the cell, or 5.1 a nm²", "note": "Its own record lists doubts.", "rev-vdW-DF2": 0.09, "r²SCAN+rVV10": -0.05, "optB88-vdW": 0.05, "RPBE": 2.54}, {"member": "Cl*, 10 in the cell, or 6.4 a nm²", "note": "Its own record lists doubts.", "rev-vdW-DF2": -0.36, "r²SCAN+rVV10": -0.63, "optB88-vdW": -0.38, "RPBE": 2.17}, {"member": "Si*, 22 in the cell, or 14.1 a nm²", "note": "On the lowest proposed path DFT couldn't converge this step's saddle, so the barrier is only an estimate, which may be too high or too low. Its own record lists doubts.", "rev-vdW-DF2": -1.11, "r²SCAN+rVV10": -1.19, "optB88-vdW": -1.32, "RPBE": 0.56}, {"member": "H*, 24 in the cell, or 15.4 a nm²", "note": "Its own record lists doubts.", "rev-vdW-DF2": -0.82, "r²SCAN+rVV10": -0.96, "optB88-vdW": -0.72, "RPBE": 1.22}, {"member": "Co*, 32 in the cell, or 20.5 a nm²", "note": "In DFT a rough band between a minimum of the reactants and one of the products showed no saddle above both, so the top is the highest minimum on it. Its own record lists doubts.", "rev-vdW-DF2": -3.32, "optB88-vdW": -3.08, "RPBE": -0.69}]}]}